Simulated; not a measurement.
{"formula": "C14H8Mn2N2O10", "space_group": "P2_1/c", "property": "magnetocrystalline anisotropy and orbital moments", "method": {"name": "r²SCAN with spin–orbit coupling, in the projected form, by second variation, without the spins' canting", "program": "dft", "known_error": "On insulators with first-row d³ or high-spin d⁵ ions in our tests, it missed the measured anisotropy by up to 0.35 meV per magnetic atom. On eight of those in the DFT code, second variation missed by up to 0.13 meV, which was half of that crystal's measured value, and gave the wrong sign for one with a tiny anisotropy. r²SCAN has no unique form for spins that can tilt. On 60 random magnets with small cells, in the DFT code but with older PAW data and coarser k-meshes, the spin–orbit part in its multicollinear form, which we trust less, differed from the projected form's by a median of 21%, and had the other sign for 6."}, "notes": ["The anisotropy is for 0 K, and includes the dipolar energy.", "The remaining notes are on the crystal's structure and ground state.", "Without a U, the gap in r²SCAN+rVV10 of a compound with moments on an open d shell can be several times too narrow.", "r²SCAN+rVV10 can choose the wrong magnetic order, or give one to a crystal that really has none."], "caution": "Some of these results are doubtful; see the notes after them.", "values": {"anisotropy_constant_MJ_per_m3": 0.02, "anisotropy_energy_meV_per_magnetic_atom": 0.023, "easy_axis": "[1 0 0.22]", "hard_axis": "[0.38 0 1]", "direction_is_clear_of_the_known_error": false}, "structure": {"cell": {"a": 11.288, "b": 5.271, "c": 14.811, "beta": 122.63}, "sites": [["N", "4e", 0.2103, 0.1668, 0.244], ["H", "4e", 0.1326, 0.2451, 0.4691], ["H", "4e", 0.2162, 0.0225, 0.5599], ["H", "4e", 0.363, 0.1576, 0.9995], ["H", "4e", 0.4716, 0.7537, 0.8548], ["Mn", "4e", 0.015, 0.2343, 0.5902], ["C", "4e", 0.1277, 0.0155, 0.811], ["C", "4e", 0.2366, 0.2095, 0.8312], ["C", "4e", 0.2447, 0.6727, 0.6539], ["C", "4e", 0.2935, 0.5257, 0.7552], ["C", "4e", 0.3495, 0.2325, 0.4329], ["C", "4e", 0.4095, 0.5961, 0.8537], ["C", "4e", 0.44, 0.0347, 0.4462], ["O", "4e", 0.0434, 0.5503, 0.2162], ["O", "4e", 0.1224, 0.101, 0.5057], ["O", "4e", 0.1234, 0.6112, 0.5757], ["O", "4e", 0.1307, 0.5572, 0.3936], ["O", "4e", 0.322, 0.6561, 0.1551]], "relaxed_in": "r²SCAN+rVV10", "starting_structure": "a measured one from the Crystallography Open Database"}, "ground_state": {"method": "r²SCAN+rVV10", "program": "dft", "energy_above_hull_meV_per_atom": 167, "magnetic_order": "antiferromagnetic"}, "notes_on_the_results": {"notes": ["In the calculated order, spins are opposed in all of the Mn–Mn pairs at 3.52 Å and in all at 3.76 Å. The real crystal's pattern can be another.", "Spin–orbit coupling is added to the collinear state by second variation. In r²SCAN the spin moments within atomic spheres are Mn ±4.17 μB. Without spin–orbit coupling, and on a rough k-mesh, the gap is about 1.1 eV.", "The easiest direction comes out as [1 0 0.22]. Spins along b cost 0.0233 meV per magnetic atom more, and along [0.38 0 1], the hardest, 0.0251. The barrier between the first two is K = 0.0202 MJ/m³. K is less than semilocal functionals usually miss by in an insulator, so which direction is easier isn't settled.", "In meV per magnetic atom, the energy along b less that along [1 0 0.22] is made of +0.0014 from spin–orbit coupling in second variation and +0.0219 from the dipolar fields between the atoms (without a sample's shape). Half the change in each element's spin–orbit energy is N +0.0016, H +0.0000, Mn +0.0015, C +0.0003, O −0.0018. That splits what two elements cause together equally between them, and would add up to the first part if second order were exact.", "Orbital moments projected on orthogonalised (Löwdin) atomic orbitals are all under 0.002 μB.", "The dipolar part is summed over the spin density of the run without spin–orbit coupling. It leaves out each atom's field on itself, taking an atom to be all the points that lie nearest to it. With touching spheres as the atoms, it would be +0.0183 meV per magnetic atom, in place of +0.0219.", "In its projected form, r²SCAN sees the spin density only along the direction that is being tested, so a tilt of the spins away from that direction has no exchange field. Symmetry lets the spins cant when they lie along some of these directions. The projected form leaves out the energy of that canting, which can exceed the whole anisotropy, and reverse its sign. Second variation in the multicollinear form, which includes canting but can also give an ion a false anisotropy, above all one of spin ½, would make the whole energy along b less that along [1 0 0.22] +0.051 meV per magnetic atom, in place of +0.023.", "The finest k-mesh has 144 points, with a smearing of 0.05 eV. The directions are compared by their free energies at that smearing. The PAW data and the cutoff, of 594 eV, are the defaults of the DFT code."]}, "run_times": {"this_property": ["r²SCAN single point (72 atoms, 18 k-points, spin-polarised): 44 s on 8 vCPUs (Intel Xeon).", "NumPy and SciPy, dipolar sum over the spin density: 82 s on 8 vCPUs (Intel Xeon).", "r²SCAN single point with force-theorem magnetic anisotropy, continued from the converged state, 3 runs (72 atoms, 18 k-points, spin-polarised): from 2.2 min to 11 min (144-point k-mesh for the non-self-consistent bands) on 8 vCPUs (Intel Xeon), summing to 20 min.", "Together these used 3.0 vCPU-hours."]}}